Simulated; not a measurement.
{"formula": "BaBiZnF7", "space_group": "P2_1/c", "property": "spin–orbit splittings at the band edges", "method": {"name": "r²SCAN with spin–orbit coupling", "program": "dft", "known_error": "In our tests on 11 semiconductors with no atom heavier than tellurium, r²SCAN's split-off energies were typically 5% under the measured ones (in Carrier and Wei, arXiv:cond-mat/0403409), while its gaps are usually too narrow, and its spin splittings have had only one test against measurement (Sakano et al., arXiv:1205.3005)."}, "notes": ["The bands, and so the gap, were made self-consistent with spin–orbit coupling, with no atom moved.", "The crystal has an inversion, which with time reversal keeps every level twofold, so no band's spins are split.", "Coordinates of k are in the reciprocal axes of the conventional cell.", "The remaining notes are on the crystal's structure and ground state.", "Without spin–orbit coupling, the gap in r²SCAN of a compound of Pb, Bi or Po can be far wider than the real one, as it is in PbTe and Bi₂Te₃.", "With spin–orbit coupling a gap in r²SCAN is usually too narrow, so it needn't be nearer the real one than the gap without."], "caution": "The crystal's structure or ground state is in some doubt; see the notes after the results.", "structure": {"cell": {"a": 5.613, "b": 10.948, "c": 9.645, "beta": 93.62}, "sites": [["Ba", "4e", 0.2501, 0.1564, 0.4725], ["Bi", "4e", 0.2265, 0.5766, 0.3635], ["Zn", "4e", 0.2892, 0.6485, 0.7107], ["F", "4e", 0.0158, 0.7436, 0.2755], ["F", "4e", 0.1064, 0.5172, 0.1516], ["F", "4e", 0.1481, 0.0048, 0.1135], ["F", "4e", 0.1812, 0.7289, 0.5294], ["F", "4e", 0.4057, 0.5513, 0.8664], ["F", "4e", 0.4169, 0.1142, 0.9089], ["F", "4e", 0.4997, 0.7059, 0.2761]], "relaxed_in": "r²SCAN", "starting_structure": "a calculated one from the Alexandria database"}, "values": {"r²SCAN_gap_without_the_coupling_eV": 5.73, "r²SCAN_gap_with_the_coupling_eV": 4.86, "valence_top_at": "zone-boundary point k = (0.5, 0, 0)", "conduction_bottom_at": "near k = (0.37, 0.5, 0.46)", "valence_spin_splitting_meV": 0, "valence_spin_splitting_coefficient_α_eV_Å": 0, "conduction_spin_splitting_meV": 0, "conduction_spin_splitting_coefficient_α_eV_Å": 0}, "ground_state": {"method": "r²SCAN", "program": "dft", "energy_above_hull_meV_per_atom": 31, "magnetic_order": "none"}, "notes_on_the_results": {"notes": ["Without the coupling, neither edge is a threefold level that lies clear of the other bands, so no split-off energy is given.", "The remaining notes are on the crystal's structure and ground state.", "The ground state's band edges weren't searched for again with spin–orbit coupling, so its gap with that may be too wide."]}, "run_times": {"this_property": ["r²SCAN+SOC single point with band energies (40 atoms, 20 k-points, with a search for the band edges over many further k-points): 55 s on 16 vCPUs (AMD EPYC)."]}}